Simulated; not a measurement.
{"formula": "V6Mo5Sn", "space_group": "Immm", "property": "relaxed structure and formation energy", "method": {"name": "r²SCAN", "program": "dft", "known_error": "On alloys and other crystals with few anions or none in our tests, it missed measured formation enthalpies by 0.05 eV per atom and volumes by 1.5% on average. Its competing phases and elements may have used any of our builds. Put on one zero, their energies agreed within 0.13 meV per atom in nine of ten, but about one magnetic run in fifty ended in another state."}, "notes": ["A learned potential took the relaxation's first steps, and DFT finished it. No distortion of lower symmetry was looked for, except any that an order of spins or orbitals brings, so the crystal may be unstable against one.", "The values with spin–orbit coupling rest on a further run, with no atom moved. All the others leave it out.", "The hull is built from a list of measured and predicted phases of these elements, in the same method. Most of those were relaxed by a learned potential and then loosely by DFT, which in a few left the potential's cell as it was.", "In our tests the cohesive energies of 22 transition metals missed by 0.4 eV per atom on average, and a compound carries its elements' errors in proportion.", "The states at the Fermi level are averaged over about 0.1 eV.", "A label such as V1 counts that element's sites, in the structure's order.", "The formation energy is relative to bcc V, bcc Mo and grey Sn.", "Our list of phases has no other structure of this formula, so none was compared.", "r²SCAN puts grey tin, the reference for Sn, about 0.1 eV per atom too far below white tin, the metal (against the real difference in Mehl et al., arXiv:2010.07168). So a metal's formation energy can be about 0.1 eV too high for each Sn atom, as our fit to measured intermetallics also finds, with a wide scatter. That changes its energy above the hull only where elemental Sn is a competing phase."], "values": {"formation_energy_eV_per_atom": -0.118, "energy_above_hull_meV_per_atom": 26, "cohesive_energy_eV_per_atom": 5.07, "band_gap_eV": 0.0, "states_at_fermi_level_per_eV_per_atom": 0.7, "unenhanced_sommerfeld_coefficient_mJ_per_K2_per_mol_of_atoms": 1.65, "density_g_per_cm3": 8.5, "volume_Å3_per_atom": 14.71, "magnetic_order": "none", "formation_energy_with_spin_orbit_eV_per_atom": -0.117, "band_gap_with_spin_orbit_eV": 0.0, "states_at_fermi_level_with_spin_orbit_per_eV_per_atom": 0.7, "dimensions_of_bonding": 3, "is_polar": false, "nearest_neighbours_Å": {"V–Mo": 2.6, "V–Sn": 2.75}, "neighbours": {"V1": "6 Mo (2 at 2.60, 2 at 2.63 and 2 at 2.70 Å), 2 Sn at 2.75 Å and 6 V (1 at 2.85, 4 at 3.13 and 1 at 3.35 Å)", "V2": "7 Mo at 2.62 to 2.71 Å, 1 Sn at 2.76 Å and 6 V at 2.98 to 3.19 Å", "Mo1": "8 V (4 at 2.60 and 4 at 2.71 Å), 2 Sn at 3.10 Å and 4 Mo at 3.10 Å", "Mo2": "8 V (2 at 2.62, 2 at 2.63 and 4 at 2.65 Å) and 6 Mo (4 at 3.10 and 2 at 3.11 Å)", "Mo3": "8 V (2 at 2.65 and 6 at 2.70 Å), 2 Sn at 3.03 Å and 4 Mo (2 at 3.10 and 2 at 3.11 Å)", "Sn": "8 V (4 at 2.75 and 4 at 2.76 Å) and 6 Mo (4 at 3.03 and 2 at 3.10 Å)"}, "lowest_mixture_of_other_formulas": [{"formula": "V4Mo5", "space_group": "C2/m", "share_of_atoms": 0.75, "formation_energy_eV_per_atom": -0.135, "structure_is_from": "OQMD"}, {"formula": "V2Sn", "space_group": "I4/mmm", "share_of_atoms": 0.25, "formation_energy_eV_per_atom": -0.17, "structure_is_from": "OQMD"}], "energy_above_that_mixture_meV_per_atom": 26}, "structure": {"cell": {"a": 4.353, "b": 6.198, "c": 13.088}, "sites": [["V", "4g", 0, 0.2295, 0], ["V", "8l", 0, 0.257, 0.3279], ["Mo", "2b", 0, 0.5, 0.5], ["Mo", "4i", 0, 0, 0.169], ["Mo", "4j", 0.5, 0, 0.3387], ["Sn", "2c", 0.5, 0.5, 0]], "relaxed_in": "r²SCAN", "before_relaxation": {"source": "a guess, made by putting other elements into another crystal's structure, and relaxing or resizing it with learned potentials", "space_group": "Immm", "cell": {"a": 4.354, "b": 6.213, "c": 13.091}, "sites": [["V", "4g", 0, 0.2295, 0], ["V", "8l", 0, 0.2578, 0.3274], ["Mo", "2b", 0, 0.5, 0.5], ["Mo", "4i", 0, 0, 0.1688], ["Mo", "4j", 0.5, 0, 0.3382], ["Sn", "2c", 0.5, 0.5, 0]]}}, "notes_on_the_results": {"notes": ["The relaxed crystal is itself among the listed phases, one built by analogy with a form of V₆Mo₅Ga.", "No lower state came from starting with parallel or opposed spins. The first, coarse run had moments, which died in the relaxation."]}, "run_times": {"relaxation_and_ground_state": ["The learned potential PET-OMat, first guess at the structure, which DFT may not use (12 atoms): 12 s on 4 vCPUs (AMD EPYC).", "r²SCAN single point, 9 runs (12 atoms): from 14 s (200 k-points, light settings) to 39 s (200 k-points, spin-polarised, light settings) on 4 vCPUs (AMD EPYC), summing to 4.0 min.", "r²SCAN single point, 2 runs (24 atoms, 100 k-points, spin-polarised, light settings): 21 to 31 s each on 16 vCPUs.", "r²SCAN relaxation, 2 runs (12 atoms, 192 k-points, spin-polarised, 5 steps): 16 to 18 s each on 16 vCPUs (AMD EPYC).", "r²SCAN single point with band energies (12 atoms, 243 k-points, bands at 220 k-points): 14 s on 16 vCPUs (AMD EPYC).", "r²SCAN single point with density of states (12 atoms, 135 k-points, 1,080-point k-mesh for the density of states): 12 s on 16 vCPUs (AMD EPYC).", "r²SCAN+SOC single point with density of states (12 atoms, 135 k-points, 1,080-point k-mesh for the density of states): 45 s on 16 vCPUs (AMD EPYC).", "Together these used 59 vCPU-minutes."]}}